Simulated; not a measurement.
{"formula": "Mg3Sn", "space_group": "P6_3/mmc", "property": "surface energy and work function", "of": {"face": "(1 0 -1 1)", "termination": "MgSn, with 2 Mg at 1.25 Å beneath it as cut"}, "method": {"name": "r²SCAN on a slab", "program": "dft", "known_error": "In our r²SCAN tests, work functions were 0.2 eV too low on average and up to 0.7 (37 faces of 16 crystals), and five elements' mean surface energies within 21% of measurement; compounds' are untested."}, "notes": ["The surface stress is rough: in our test on one face of a metal, it went from 0.8 to 1.9 N/m with the mesh and the thickness.", "The cut breaks 21.2 Mg–Mg (3.12 to 3.16 Å) and 21.2 Mg–Sn (3.14 to 3.17 Å) bonds per nm², for the two new faces together.", "The slab is bare and stoichiometric. A learned potential (PET-OMat) chose its cut and starting positions, from which r²SCAN relaxed it. A reconstruction may have been missed, and no other thickness was tried.", "The values leave out spin–orbit coupling.", "The remaining notes are on the crystal's structure and ground state.", "A real form can lie above another if it is made at high pressure or temperature. DFT can also misrank two forms, as r²SCAN puts rutile above anatase, and hcp Co above bcc."], "caution": "The crystal's structure or ground state is in some doubt; see the notes after the results.", "values": {"surface_energy_J_per_m2": 0.66, "work_function_eV": 3.8, "tensile_surface_stress_averaged_over_directions_N_per_m": 0.8, "outer_atoms_move_out_from_slab_middle_A": {"Sn": -0.18, "Mg": -0.1}}, "structure": {"cell": {"a": 6.28, "c": 5.194}, "sites": [["Mg", "6h", 0.8342, 0.6684, 0.25], ["Sn", "2c", "1/3", "2/3", 0.25]], "relaxed_in": "r²SCAN", "starting_structure": "a calculated one from the Materials Project", "slab": {"atoms": 24, "thickness_A": 11.3, "surface_cell": {"a": 6.28, "b": 8.15, "gamma": 67.3}}}, "ground_state": {"method": "r²SCAN", "program": "dft", "energy_above_hull_meV_per_atom": 83, "magnetic_order": "none"}, "notes_on_the_results": {"notes": ["Another cut of this face gives 0.64 J/m².", "The remaining notes are on the crystal's structure and ground state.", "Another structure of this formula, one from the Materials Project in space group Pm-3m, lies 32 meV per atom below the crystal."]}, "run_times": {"this_property": ["The learned potential PET-OMat, first guess at the structure, which DFT may not use (8 atoms): 8 s on 4 vCPUs (AMD EPYC).", "The learned potential PET-OMat, screening and relaxations of candidate slabs, 3 runs (at most 112 atoms): from 36 s (1 face) to 2.2 min (12 faces) on 16 vCPUs (AMD EPYC), summing to 3.4 min.", "r²SCAN relaxation in a fixed cell, 5 runs (24 atoms, cell with vacuum): from 15 s (36 k-points, 4 steps) to 30 s (36 k-points, 5 steps) on 16 vCPUs (AMD EPYC), summing to 1.8 min.", "r²SCAN single point, 5 runs (24 atoms, cell with vacuum): from 11 s to 24 s (both of those: 81 k-points) on 16 vCPUs (AMD EPYC), summing to 87 s.", "r²SCAN single point, 3 runs (8 atoms): from 11 s (1,053 k-points) to 46 s (1,188 k-points) on 4 vCPUs (AMD EPYC), summing to 92 s.", "Together these used 1.9 vCPU-hours.", "These runs were for 5 cuts of its faces together."]}}